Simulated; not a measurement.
{"formula": "Ni3(BO3)2", "space_group": "Pnnm", "property": "permittivity and refractive index", "units": {}, "notes": ["The starting structure is a measured one from the Crystallography Open Database, with 22 atoms in the primitive cell.", "The ground states with a U are in r²SCAN+U (U = 2.4 eV on Ni) and PBE+U (U = 6.2 eV on Ni).", "Each ground state has the lowest of a few collinear magnetic orders, which needn't be the real crystal's.", "A method without structure_from relaxed the crystal itself. Its time sums all of its runs on this crystal, with any search of magnetic orders. A method with structure_from starts from that ground state, whose runs its time leaves out, and so does one with relaxed_again_from, which then relaxes the crystal by its own method. Runs on elements and free atoms, which many crystals share, are mostly left out too. Machines differ, so like runs' times can differ severalfold. K-points are counted before symmetry."], "caution": "Some of these results are doubtful; see the notes after them.", "calculated": {"the local density approximation": [{"method": "LDA", "program": "our DFT code", "structure_from": "LDA", "calculation": "the dielectric response", "magnetic_order_of_its_ground_state": "antiferromagnetic", "qualified_as": {"refractive index": "of the electrons alone, at long wavelengths", "birefringence": "of the electrons alone, at long wavelengths; in size"}, "caution": "Some of these results are doubtful; see the notes after them.", "values": {"static permittivity": 13.0, "electronic permittivity": 10.0, "refractive index": 3.17, "birefringence": 0.321}, "details": {"static permittivity": "a mean over directions, with 14.9 along a, 12.8 along b and 11.3 along c of the calculated Pnnm cell", "electronic permittivity": "a mean over directions, with 11.3 along a, 9.57 along b and 9.24 along c of the calculated Pnnm cell", "refractive index": "a mean over directions, with 3.36 along a, 3.09 along b and 3.04 along c of the calculated Pnnm cell"}, "vCPU_hours": 29, "longest_run": "Our DFT code, LDA DFPT Γ-point phonons, permittivity and Born charges with their ground state (44 atoms, 120 k-points, 144-point k-mesh for the field's response in a reduced basis, spin-polarised): 55 min on 32 vCPUs (AMD EPYC)", "notes_on_the_results": {"notes": ["In LDA, whose gaps are usually too narrow, the least direct gap is only 0.64 eV, so the index and the figures that follow from it may be too large."]}}], "GGAs": [{"method": "BLYP", "program": "our DFT code", "structure_from": "BLYP", "calculation": "the dielectric response", "magnetic_order_of_its_ground_state": "antiferromagnetic", "qualified_as": {"refractive index": "of the electrons alone, at long wavelengths", "birefringence": "of the electrons alone, at long wavelengths; in size"}, "caution": "Some of these results are doubtful; see the notes after them.", "values": {"static permittivity": 10.7, "electronic permittivity": 6.24, "refractive index": 2.5, "birefringence": 0.141}, "details": {"static permittivity": "a mean over directions, with 11.6 along a, 11.1 along b and 9.4 along c of the calculated Pnnm cell", "electronic permittivity": "a mean over directions, with 6.71 along a, 6 along b and 6.01 along c of the calculated Pnnm cell", "refractive index": "a mean over directions, with 2.59 along a, 2.45 along b and 2.45 along c of the calculated Pnnm cell"}, "vCPU_hours": 63, "longest_run": "Our DFT code, BLYP DFPT Γ-point phonons, permittivity and Born charges with their ground state (44 atoms, 60 k-points, 144-point k-mesh for the field's response in a reduced basis, spin-polarised): 2.0 h on 32 vCPUs (AMD EPYC)", "notes_on_the_results": {"notes": ["In BLYP, whose gaps are usually too narrow, the least direct gap is only 1.08 eV, so the index and the figures that follow from it may be too large."]}}, {"method": "PBE", "program": "our DFT code", "structure_from": "PBE", "calculation": "the dielectric response", "magnetic_order_of_its_ground_state": "antiferromagnetic", "qualified_as": {"refractive index": "of the electrons alone, at long wavelengths", "birefringence": "of the electrons alone, at long wavelengths; in size"}, "caution": "Some of these results are doubtful; see the notes after them.", "values": {"static permittivity": 10.3, "electronic permittivity": 6.38, "refractive index": 2.53, "birefringence": 0.145}, "details": {"static permittivity": "a mean over directions, with 11.3 along a, 10.6 along b and 9.14 along c of the calculated Pnnm cell", "electronic permittivity": "a mean over directions, with 6.85 along a, 6.18 along b and 6.11 along c of the calculated Pnnm cell", "refractive index": "a mean over directions, with 2.62 along a, 2.49 along b and 2.47 along c of the calculated Pnnm cell"}, "vCPU_hours": 64, "longest_run": "Our DFT code, PBE DFPT Γ-point phonons, permittivity and Born charges with their ground state (44 atoms, 60 k-points, 144-point k-mesh for the field's response in a reduced basis, spin-polarised): 2.0 h on 32 vCPUs (AMD EPYC)", "notes_on_the_results": {"notes": ["In PBE, whose gaps are usually too narrow, the least direct gap is only 1.11 eV, so the index and the figures that follow from it may be too large."]}}, {"method": "PBEsol", "program": "our DFT code", "structure_from": "PBEsol", "calculation": "the dielectric response", "magnetic_order_of_its_ground_state": "antiferromagnetic", "qualified_as": {"refractive index": "of the electrons alone, at long wavelengths", "birefringence": "of the electrons alone, at long wavelengths; in size"}, "caution": "Some of these results are doubtful; see the notes after them.", "values": {"static permittivity": 10.8, "electronic permittivity": 7.43, "refractive index": 2.73, "birefringence": 0.195}, "details": {"static permittivity": "a mean over directions, with 12 along a, 10.9 along b and 9.51 along c of the calculated Pnnm cell", "electronic permittivity": "a mean over directions, with 8.07 along a, 7.21 along b and 7 along c of the calculated Pnnm cell", "refractive index": "a mean over directions, with 2.84 along a, 2.68 along b and 2.65 along c of the calculated Pnnm cell"}, "vCPU_hours": 105, "longest_run": "Our DFT code, PBEsol DFPT Γ-point phonons, permittivity and Born charges with their ground state (44 atoms, 60 k-points, 72-point k-mesh for the field's response in a reduced basis, spin-polarised): 3.3 h on 32 vCPUs (Intel Xeon)", "notes_on_the_results": {"notes": ["In PBEsol, whose gaps are usually too narrow, the least direct gap is only 0.94 eV, so the index and the figures that follow from it may be too large."]}}, {"method": "PBEsol", "program": "our DFT code", "structure_from": "r²SCAN+U", "calculation": "the electrons' response", "magnetic_order_of_its_ground_state": "antiferromagnetic", "qualified_as": {"electronic permittivity": "on the structure from r²SCAN+U", "refractive index": "on the structure from r²SCAN+U, of the electrons alone, at long wavelengths", "birefringence": "on the structure from r²SCAN+U, of the electrons alone, at long wavelengths; in size"}, "values": {"electronic permittivity": 7.31, "refractive index": 2.7, "birefringence": 0.189}, "details": {"electronic permittivity": "a mean over directions, with 7.97 along a, 7.02 along b and 6.94 along c of the calculated Pnnm cell", "refractive index": "a mean over directions, with 2.82 along a, 2.65 along b and 2.63 along c of the calculated Pnnm cell"}, "vCPU_hours": 1.7, "longest_run": "Our DFT code, PBEsol DFPT permittivity and Born charges with their ground state (44 atoms, 24 k-points, 96-point k-mesh for the field's response in a reduced basis, spin-polarised): 6.1 min on 16 vCPUs (AMD EPYC)"}, {"method": "revPBE", "program": "our DFT code", "structure_from": "revPBE", "calculation": "the dielectric response", "magnetic_order_of_its_ground_state": "antiferromagnetic", "qualified_as": {"refractive index": "of the electrons alone, at long wavelengths", "birefringence": "of the electrons alone, at long wavelengths; in size"}, "caution": "Some of these results are doubtful; see the notes after them.", "values": {"static permittivity": 10.5, "electronic permittivity": 6.1, "refractive index": 2.47, "birefringence": 0.126}, "details": {"static permittivity": "a mean over directions, with 11.4 along a, 10.9 along b and 9.26 along c of the calculated Pnnm cell", "electronic permittivity": "a mean over directions, with 6.51 along a, 5.91 along b and 5.88 along c of the calculated Pnnm cell", "refractive index": "a mean over directions, with 2.55 along a, 2.43 along b and 2.42 along c of the calculated Pnnm cell"}, "vCPU_hours": 66, "longest_run": "Our DFT code, revPBE DFPT Γ-point phonons, permittivity and Born charges with their ground state (44 atoms, 60 k-points, 144-point k-mesh for the field's response in a reduced basis, spin-polarised): 2.1 h on 32 vCPUs (AMD EPYC)", "notes_on_the_results": {"notes": ["In revPBE, whose gaps are usually too narrow, the least direct gap is only 1.16 eV, so the index and the figures that follow from it may be too large."]}}, {"method": "RPBE", "program": "our DFT code", "structure_from": "RPBE", "calculation": "the dielectric response", "magnetic_order_of_its_ground_state": "antiferromagnetic", "qualified_as": {"refractive index": "of the electrons alone, at long wavelengths", "birefringence": "of the electrons alone, at long wavelengths; in size"}, "caution": "Some of these results are doubtful; see the notes after them.", "values": {"static permittivity": 10.6, "electronic permittivity": 6.01, "refractive index": 2.45, "birefringence": 0.119}, "details": {"static permittivity": "a mean over directions, with 11.4 along a, 11 along b and 9.33 along c of the calculated Pnnm cell", "electronic permittivity": "a mean over directions, with 6.4 along a, 5.82 along b and 5.81 along c of the calculated Pnnm cell", "refractive index": "a mean over directions, with 2.53 along a, 2.41 along b and 2.41 along c of the calculated Pnnm cell"}, "vCPU_hours": 77, "longest_run": "Our DFT code, RPBE DFPT Γ-point phonons, permittivity and Born charges with their ground state (44 atoms, 60 k-points, 144-point k-mesh for the field's response in a reduced basis, spin-polarised): 2.4 h on 32 vCPUs (AMD EPYC)", "notes_on_the_results": {"notes": ["In RPBE, whose gaps are usually too narrow, the least direct gap is only 1.17 eV, so the index and the figures that follow from it may be too large."]}}], "GGAs with dispersion forces": [{"method": "PBE+D3", "program": "our DFT code", "structure_from": "PBE+D3", "calculation": "the dielectric response", "magnetic_order_of_its_ground_state": "antiferromagnetic", "qualified_as": {"refractive index": "of the electrons alone, at long wavelengths", "birefringence": "of the electrons alone, at long wavelengths; in size"}, "caution": "Some of these results are doubtful; see the notes after them.", "values": {"static permittivity": 10.1, "electronic permittivity": 6.42, "refractive index": 2.53, "birefringence": 0.159}, "details": {"static permittivity": "a mean over directions, with 11.2 along a, 10.2 along b and 8.94 along c of the calculated Pnnm cell", "electronic permittivity": "a mean over directions, with 6.93 along a, 6.22 along b and 6.12 along c of the calculated Pnnm cell", "refractive index": "a mean over directions, with 2.63 along a, 2.49 along b and 2.47 along c of the calculated Pnnm cell"}, "vCPU_hours": 57, "longest_run": "Our DFT code, PBE+D3 DFPT Γ-point phonons, permittivity and Born charges with their ground state (44 atoms, 60 k-points, 144-point k-mesh for the field's response in a reduced basis, spin-polarised): 1.8 h on 32 vCPUs (AMD EPYC)", "notes_on_the_results": {"notes": ["In PBE+D3, whose gaps are usually too narrow, the least direct gap is only 1.14 eV, so the index and the figures that follow from it may be too large."]}}, {"method": "revPBE+D3", "program": "our DFT code", "structure_from": "revPBE+D3", "calculation": "the dielectric response", "magnetic_order_of_its_ground_state": "antiferromagnetic", "qualified_as": {"refractive index": "of the electrons alone, at long wavelengths", "birefringence": "of the electrons alone, at long wavelengths; in size"}, "caution": "Some of these results are doubtful; see the notes after them.", "values": {"static permittivity": 9.95, "electronic permittivity": 6.17, "refractive index": 2.48, "birefringence": 0.153}, "details": {"static permittivity": "a mean over directions, with 11 along a, 10.1 along b and 8.79 along c of the calculated Pnnm cell", "electronic permittivity": "a mean over directions, with 6.65 along a, 5.97 along b and 5.88 along c of the calculated Pnnm cell", "refractive index": "a mean over directions, with 2.58 along a, 2.44 along b and 2.43 along c of the calculated Pnnm cell"}, "vCPU_hours": 75, "longest_run": "Our DFT code, revPBE+D3 DFPT Γ-point phonons, permittivity and Born charges with their ground state (44 atoms, 60 k-points, 144-point k-mesh for the field's response in a reduced basis, spin-polarised): 2.3 h on 32 vCPUs (AMD EPYC)", "notes_on_the_results": {"notes": ["In revPBE+D3, whose gaps are usually too narrow, the least direct gap is only 1.22 eV, so the index and the figures that follow from it may be too large."]}}], "meta-GGAs": [{"method": "r²SCAN+D3, with HSE06's ε∞", "program": "our DFT code", "structure_from": "r²SCAN+D3", "calculation": "the dielectric response", "magnetic_order_of_its_ground_state": "antiferromagnetic", "caution": "Some of these results are doubtful; see the notes after them.", "values": {"static permittivity": 7.13}, "details": {"static permittivity": "a mean over directions, with 7.59 along a, 7.42 along b and 6.38 along c of the calculated Pnnm cell"}, "vCPU_hours": 104, "longest_run": "Our DFT code, HSE06 DFPT permittivity and Born charges with their ground state (44 atoms, 12 k-points, spin-polarised): 63 min on 32 vCPUs (Intel Xeon)", "time_is_shared_with": ["HSE06"]}, {"method": "r²SCAN+D4, with HSE06's ε∞", "program": "our DFT code", "structure_from": "r²SCAN+D4", "calculation": "the dielectric response", "magnetic_order_of_its_ground_state": "antiferromagnetic", "values": {"static permittivity": 7.25}, "details": {"static permittivity": "a mean over directions, with 7.73 along a, 7.61 along b and 6.41 along c of the calculated Pnnm cell"}, "vCPU_hours": 113, "longest_run": "Our DFT code, r²SCAN+D4 finite-difference Γ-point phonons with their ground state (44 atoms, 45 k-points, spin-polarised): 53 min on 16 vCPUs (AMD EPYC)", "time_is_shared_with": ["HSE06"]}, {"method": "r²SCAN+rVV10, with HSE06's ε∞", "program": "our DFT code", "structure_from": "r²SCAN+rVV10", "calculation": "the dielectric response", "magnetic_order_of_its_ground_state": "antiferromagnetic", "values": {"static permittivity": 7.09}, "details": {"static permittivity": "a mean over directions, with 7.55 along a, 7.37 along b and 6.35 along c of the calculated Pnnm cell"}, "vCPU_hours": 123, "longest_run": "Our DFT code, r²SCAN+rVV10 finite-difference Γ-point phonons with their ground state (44 atoms, 45 k-points, spin-polarised): 2.6 h on 16 vCPUs (AMD EPYC)", "time_is_shared_with": ["HSE06"]}, {"method": "r²SCAN, with HSE06's ε∞", "program": "our DFT code", "structure_from": "r²SCAN", "calculation": "the dielectric response", "magnetic_order_of_its_ground_state": "antiferromagnetic", "values": {"static permittivity": 7.21}, "details": {"static permittivity": "a mean over directions, with 7.65 along a, 7.52 along b and 6.46 along c of the calculated Pnnm cell"}, "vCPU_hours": 122, "longest_run": "Our DFT code, r²SCAN finite-difference Γ-point phonons with their ground state (44 atoms, 45 k-points, spin-polarised): 98 min on 16 vCPUs (Intel Xeon)", "time_is_shared_with": ["HSE06"]}], "functionals with a Hubbard U": [{"method": "PBE+U", "program": "our DFT code", "structure_from": "PBE+U", "calculation": "the dielectric response", "magnetic_order_of_its_ground_state": "antiferromagnetic", "qualified_as": {"refractive index": "of the electrons alone, at long wavelengths", "birefringence": "of the electrons alone, at long wavelengths; in size"}, "values": {"static permittivity": 8.21, "electronic permittivity": 3.86, "refractive index": 1.97, "birefringence": 0.056}, "details": {"static permittivity": "a mean over directions, with 8.6 along a, 8.55 along b and 7.47 along c of the calculated Pnnm cell", "electronic permittivity": "a mean over directions, with 4.01 along a, 3.79 along b and 3.79 along c of the calculated Pnnm cell", "refractive index": "a mean over directions, with 2 along a, 1.95 along b and 1.95 along c of the calculated Pnnm cell"}, "vCPU_hours": 28, "longest_run": "Our DFT code, PBE+U DFPT Γ-point phonons, permittivity and Born charges with their ground state (44 atoms, 24 k-points, 48-point k-mesh for the field's response in a reduced basis, spin-polarised): 1.7 h on 16 vCPUs (Intel Xeon)"}, {"method": "r²SCAN+U with independent particles and r²SCAN+U's gap", "program": "our DFT code", "structure_from": "r²SCAN+U", "calculation": "an absorption spectrum", "magnetic_order_of_its_ground_state": "antiferromagnetic", "qualified_as": {"electronic permittivity": "a mean over directions"}, "values": {"electronic permittivity": 3.75}, "vCPU_hours": 22, "longest_run": "Our DFT code, r²SCAN+U single point with independent-particle optics (44 atoms, 120 k-points, 162 empty bands, spin-polarised): 75 min on 16 vCPUs (Intel Xeon)", "time_is_shared_with": ["r²SCAN+U with independent particles and r²SCAN+U's gap, at 589 nm", "r²SCAN+U with independent particles and r²SCAN+U's gap, at long wavelengths"]}, {"method": "r²SCAN+U with independent particles and r²SCAN+U's gap, at 589 nm", "program": "our DFT code", "structure_from": "r²SCAN+U", "calculation": "an absorption spectrum", "magnetic_order_of_its_ground_state": "antiferromagnetic", "qualified_as": {"refractive index": "a mean over directions", "birefringence": "in size"}, "values": {"refractive index": 1.98, "birefringence": 0.046}, "vCPU_hours": 22, "longest_run": "Our DFT code, r²SCAN+U single point with independent-particle optics (44 atoms, 120 k-points, 162 empty bands, spin-polarised): 75 min on 16 vCPUs (Intel Xeon)", "time_is_shared_with": ["r²SCAN+U with independent particles and r²SCAN+U's gap", "r²SCAN+U with independent particles and r²SCAN+U's gap, at long wavelengths"]}, {"method": "r²SCAN+U with independent particles and r²SCAN+U's gap, at long wavelengths", "program": "our DFT code", "structure_from": "r²SCAN+U", "calculation": "an absorption spectrum", "magnetic_order_of_its_ground_state": "antiferromagnetic", "qualified_as": {"refractive index": "a mean over directions", "birefringence": "in size"}, "values": {"refractive index": 1.94, "birefringence": 0.0393}, "vCPU_hours": 22, "longest_run": "Our DFT code, r²SCAN+U single point with independent-particle optics (44 atoms, 120 k-points, 162 empty bands, spin-polarised): 75 min on 16 vCPUs (Intel Xeon)", "time_is_shared_with": ["r²SCAN+U with independent particles and r²SCAN+U's gap", "r²SCAN+U with independent particles and r²SCAN+U's gap, at 589 nm"]}, {"method": "r²SCAN+U, with HSE06's ε∞", "program": "our DFT code", "structure_from": "r²SCAN+U", "calculation": "the dielectric response", "magnetic_order_of_its_ground_state": "antiferromagnetic", "values": {"static permittivity": 7.28}, "details": {"static permittivity": "a mean over directions, with 7.66 along a, 7.57 along b and 6.62 along c of the calculated Pnnm cell"}, "vCPU_hours": 77, "longest_run": "Our DFT code, r²SCAN+U finite-difference Γ-point phonons with their ground state (44 atoms, 24 k-points, spin-polarised): 57 min on 16 vCPUs (AMD EPYC)", "time_is_shared_with": ["HSE06"]}], "hybrid functionals": [{"method": "B3LYP", "program": "our DFT code", "structure_from": "B3LYP", "calculation": "the dielectric response", "magnetic_order_of_its_ground_state": "antiferromagnetic", "qualified_as": {"refractive index": "of the electrons alone, at long wavelengths", "birefringence": "of the electrons alone, at long wavelengths; in size"}, "values": {"static permittivity": 7.92, "electronic permittivity": 3.72, "refractive index": 1.93, "birefringence": 0.0573}, "details": {"static permittivity": "a mean over directions, with 8.28 along a, 8.36 along b and 7.11 along c of the calculated Pnnm cell", "electronic permittivity": "a mean over directions, with 3.86 along a, 3.68 along b and 3.63 along c of the calculated Pnnm cell", "refractive index": "a mean over directions, with 1.96 along a, 1.92 along b and 1.91 along c of the calculated Pnnm cell"}, "vCPU_hours": 163, "longest_run": "Our DFT code, B3LYP DFPT Γ-point phonons with their ground state (44 atoms, 12 k-points, spin-polarised): 4.5 h on 32 vCPUs (AMD EPYC)"}, {"method": "HSE06", "program": "our DFT code", "structure_from": "r²SCAN+U", "calculation": "the dielectric response", "magnetic_order_of_its_ground_state": "antiferromagnetic", "qualified_as": {"electronic permittivity": "on the structure from r²SCAN+U", "refractive index": "on the structure from r²SCAN+U, of the electrons alone, at long wavelengths", "birefringence": "on the structure from r²SCAN+U, of the electrons alone, at long wavelengths; in size"}, "values": {"electronic permittivity": 3.61, "refractive index": 1.9, "birefringence": 0.0561}, "details": {"electronic permittivity": "a mean over directions, with 3.73 along a, 3.58 along b and 3.52 along c of the calculated Pnnm cell", "refractive index": "a mean over directions, with 1.93 along a, 1.89 along b and 1.88 along c of the calculated Pnnm cell"}, "vCPU_hours": 17, "longest_run": "Our DFT code, HSE06 DFPT permittivity and Born charges with their ground state (44 atoms, 9 k-points, spin-polarised): 31 min on 32 vCPUs (Intel Xeon)", "time_is_shared_with": ["r²SCAN+U, with HSE06's ε∞"]}, {"method": "HSE06", "program": "our DFT code", "structure_from": "HSE06", "calculation": "the dielectric response", "magnetic_order_of_its_ground_state": "antiferromagnetic", "qualified_as": {"refractive index": "of the electrons alone, at long wavelengths", "birefringence": "of the electrons alone, at long wavelengths; in size"}, "values": {"static permittivity": 7.42, "electronic permittivity": 3.61, "refractive index": 1.9, "birefringence": 0.0535}, "details": {"static permittivity": "a mean over directions, with 7.77 along a, 7.78 along b and 6.72 along c of the calculated Pnnm cell", "electronic permittivity": "a mean over directions, with 3.72 along a, 3.57 along b and 3.52 along c of the calculated Pnnm cell", "refractive index": "a mean over directions, with 1.93 along a, 1.89 along b and 1.88 along c of the calculated Pnnm cell"}, "vCPU_hours": 133, "longest_run": "Our DFT code, HSE06 DFPT Γ-point phonons with their ground state (44 atoms, 12 k-points, spin-polarised): 3.7 h on 32 vCPUs (AMD EPYC)"}, {"method": "HSE06", "program": "our DFT code", "structure_from": "r²SCAN", "calculation": "the dielectric response", "magnetic_order_of_its_ground_state": "antiferromagnetic", "qualified_as": {"electronic permittivity": "on the structure from r²SCAN", "refractive index": "on the structure from r²SCAN, of the electrons alone, at long wavelengths", "birefringence": "on the structure from r²SCAN, of the electrons alone, at long wavelengths; in size"}, "values": {"electronic permittivity": 3.62, "refractive index": 1.9, "birefringence": 0.0558}, "details": {"electronic permittivity": "a mean over directions, with 3.74 along a, 3.59 along b and 3.53 along c of the calculated Pnnm cell", "refractive index": "a mean over directions, with 1.93 along a, 1.89 along b and 1.88 along c of the calculated Pnnm cell"}, "vCPU_hours": 21, "longest_run": "Our DFT code, HSE06 DFPT permittivity and Born charges with their ground state (44 atoms, 12 k-points, spin-polarised): 34 min on 32 vCPUs (Intel Xeon)", "time_is_shared_with": ["r²SCAN, with HSE06's ε∞"]}, {"method": "HSE06", "program": "our DFT code", "structure_from": "r²SCAN+rVV10", "calculation": "the dielectric response", "magnetic_order_of_its_ground_state": "antiferromagnetic", "qualified_as": {"electronic permittivity": "on the structure from r²SCAN+rVV10", "refractive index": "on the structure from r²SCAN+rVV10, of the electrons alone, at long wavelengths", "birefringence": "on the structure from r²SCAN+rVV10, of the electrons alone, at long wavelengths; in size"}, "values": {"electronic permittivity": 3.63, "refractive index": 1.9, "birefringence": 0.0573}, "details": {"electronic permittivity": "a mean over directions, with 3.75 along a, 3.6 along b and 3.53 along c of the calculated Pnnm cell", "refractive index": "a mean over directions, with 1.94 along a, 1.9 along b and 1.88 along c of the calculated Pnnm cell"}, "vCPU_hours": 25, "longest_run": "Our DFT code, HSE06 DFPT permittivity and Born charges with their ground state (44 atoms, 12 k-points, spin-polarised): 43 min on 32 vCPUs (Intel Xeon)", "time_is_shared_with": ["r²SCAN+rVV10, with HSE06's ε∞"]}, {"method": "HSE06", "program": "our DFT code", "structure_from": "r²SCAN+D3", "calculation": "the dielectric response", "magnetic_order_of_its_ground_state": "antiferromagnetic", "qualified_as": {"electronic permittivity": "on the structure from r²SCAN+D3", "refractive index": "on the structure from r²SCAN+D3, of the electrons alone, at long wavelengths", "birefringence": "on the structure from r²SCAN+D3, of the electrons alone, at long wavelengths; in size"}, "values": {"electronic permittivity": 3.62, "refractive index": 1.9, "birefringence": 0.0577}, "details": {"electronic permittivity": "a mean over directions, with 3.75 along a, 3.59 along b and 3.53 along c of the calculated Pnnm cell", "refractive index": "a mean over directions, with 1.94 along a, 1.9 along b and 1.88 along c of the calculated Pnnm cell"}, "vCPU_hours": 37, "longest_run": "Our DFT code, HSE06 DFPT permittivity and Born charges with their ground state (44 atoms, 12 k-points, spin-polarised): 63 min on 32 vCPUs (Intel Xeon)", "time_is_shared_with": ["r²SCAN+D3, with HSE06's ε∞"]}, {"method": "HSE06", "program": "our DFT code", "structure_from": "r²SCAN+D4", "calculation": "the dielectric response", "magnetic_order_of_its_ground_state": "antiferromagnetic", "qualified_as": {"electronic permittivity": "on the structure from r²SCAN+D4", "refractive index": "on the structure from r²SCAN+D4, of the electrons alone, at long wavelengths", "birefringence": "on the structure from r²SCAN+D4, of the electrons alone, at long wavelengths; in size"}, "values": {"electronic permittivity": 3.62, "refractive index": 1.9, "birefringence": 0.0608}, "details": {"electronic permittivity": "a mean over directions, with 3.75 along a, 3.6 along b and 3.52 along c of the calculated Pnnm cell", "refractive index": "a mean over directions, with 1.94 along a, 1.9 along b and 1.88 along c of the calculated Pnnm cell"}, "vCPU_hours": 32, "longest_run": "Our DFT code, HSE06 DFPT permittivity and Born charges with their ground state (44 atoms, 12 k-points, spin-polarised): 48 min on 32 vCPUs (Intel Xeon)", "time_is_shared_with": ["r²SCAN+D4, with HSE06's ε∞"]}, {"method": "HSE06+D3", "program": "our DFT code", "structure_from": "HSE06+D3", "calculation": "the dielectric response", "magnetic_order_of_its_ground_state": "antiferromagnetic", "qualified_as": {"refractive index": "of the electrons alone, at long wavelengths", "birefringence": "of the electrons alone, at long wavelengths; in size"}, "caution": "Some of these results are doubtful; see the notes after them.", "values": {"static permittivity": 7.23, "electronic permittivity": 3.62, "refractive index": 1.9, "birefringence": 0.0577}, "details": {"static permittivity": "a mean over directions, with 7.62 along a, 7.54 along b and 6.52 along c of the calculated Pnnm cell", "electronic permittivity": "a mean over directions, with 3.75 along a, 3.59 along b and 3.53 along c of the calculated Pnnm cell", "refractive index": "a mean over directions, with 1.94 along a, 1.89 along b and 1.88 along c of the calculated Pnnm cell"}, "vCPU_hours": 162, "longest_run": "Our DFT code, HSE06+D3 DFPT Γ-point phonons with their ground state (44 atoms, 12 k-points, spin-polarised): 4.7 h on 32 vCPUs (Intel Xeon)"}, {"method": "HSEsol", "program": "our DFT code", "structure_from": "HSEsol", "calculation": "the dielectric response", "magnetic_order_of_its_ground_state": "antiferromagnetic", "qualified_as": {"refractive index": "of the electrons alone, at long wavelengths", "birefringence": "of the electrons alone, at long wavelengths; in size"}, "values": {"static permittivity": 7.21, "electronic permittivity": 3.7, "refractive index": 1.92, "birefringence": 0.0573}, "details": {"static permittivity": "a mean over directions, with 7.58 along a, 7.56 along b and 6.49 along c of the calculated Pnnm cell", "electronic permittivity": "a mean over directions, with 3.83 along a, 3.68 along b and 3.61 along c of the calculated Pnnm cell", "refractive index": "a mean over directions, with 1.96 along a, 1.92 along b and 1.9 along c of the calculated Pnnm cell"}, "vCPU_hours": 125, "longest_run": "Our DFT code, HSEsol DFPT Γ-point phonons with their ground state (44 atoms, 12 k-points, spin-polarised): 3.3 h on 32 vCPUs (AMD EPYC)"}, {"method": "PBE0", "program": "our DFT code", "structure_from": "PBE0", "calculation": "the dielectric response", "magnetic_order_of_its_ground_state": "antiferromagnetic", "qualified_as": {"refractive index": "of the electrons alone, at long wavelengths", "birefringence": "of the electrons alone, at long wavelengths; in size"}, "values": {"static permittivity": 7.4, "electronic permittivity": 3.59, "refractive index": 1.9, "birefringence": 0.0531}, "details": {"static permittivity": "a mean over directions, with 7.75 along a, 7.75 along b and 6.7 along c of the calculated Pnnm cell", "electronic permittivity": "a mean over directions, with 3.71 along a, 3.56 along b and 3.51 along c of the calculated Pnnm cell", "refractive index": "a mean over directions, with 1.93 along a, 1.89 along b and 1.87 along c of the calculated Pnnm cell"}, "vCPU_hours": 187, "longest_run": "Our DFT code, PBE0 DFPT Γ-point phonons with their ground state (44 atoms, 12 k-points, spin-polarised): 5.4 h on 32 vCPUs (Intel Xeon)"}, {"method": "r²SCAN+U with independent particles and HSE06's gap", "program": "our DFT code", "structure_from": "r²SCAN+U", "calculation": "an absorption spectrum", "magnetic_order_of_its_ground_state": "antiferromagnetic", "qualified_as": {"electronic permittivity": "a mean over directions"}, "values": {"electronic permittivity": 3.46}, "vCPU_hours": 17, "longest_run": "Our DFT code, r²SCAN+U single point with independent-particle optics (44 atoms, 120 k-points, 162 empty bands, spin-polarised): 45 min on 16 vCPUs (AMD EPYC)", "time_is_shared_with": ["r²SCAN+U with independent particles and HSE06's gap, at 589 nm", "r²SCAN+U with independent particles and HSE06's gap, at long wavelengths"]}, {"method": "r²SCAN+U with independent particles and HSE06's gap, at 589 nm", "program": "our DFT code", "structure_from": "r²SCAN+U", "calculation": "an absorption spectrum", "magnetic_order_of_its_ground_state": "antiferromagnetic", "qualified_as": {"refractive index": "a mean over directions", "birefringence": "in size"}, "values": {"refractive index": 1.89, "birefringence": 0.0366}, "vCPU_hours": 17, "longest_run": "Our DFT code, r²SCAN+U single point with independent-particle optics (44 atoms, 120 k-points, 162 empty bands, spin-polarised): 45 min on 16 vCPUs (AMD EPYC)", "time_is_shared_with": ["r²SCAN+U with independent particles and HSE06's gap", "r²SCAN+U with independent particles and HSE06's gap, at long wavelengths"]}, {"method": "r²SCAN+U with independent particles and HSE06's gap, at long wavelengths", "program": "our DFT code", "structure_from": "r²SCAN+U", "calculation": "an absorption spectrum", "magnetic_order_of_its_ground_state": "antiferromagnetic", "qualified_as": {"refractive index": "a mean over directions", "birefringence": "in size"}, "values": {"refractive index": 1.86, "birefringence": 0.0334}, "vCPU_hours": 17, "longest_run": "Our DFT code, r²SCAN+U single point with independent-particle optics (44 atoms, 120 k-points, 162 empty bands, spin-polarised): 45 min on 16 vCPUs (AMD EPYC)", "time_is_shared_with": ["r²SCAN+U with independent particles and HSE06's gap", "r²SCAN+U with independent particles and HSE06's gap, at 589 nm"]}], "GW and the Bethe–Salpeter equation": [{"method": "r²SCAN+U with independent particles and G₀W₀'s gap", "program": "Our DFT code; VASP 6.6.1", "structure_from": "r²SCAN+U", "calculation": "an absorption spectrum", "magnetic_order_of_its_ground_state": "antiferromagnetic", "qualified_as": {"electronic permittivity": "a mean over directions"}, "values": {"electronic permittivity": 3.48}}, {"method": "r²SCAN+U with independent particles and G₀W₀'s gap, at 589 nm", "program": "Our DFT code; VASP 6.6.1", "structure_from": "r²SCAN+U", "calculation": "an absorption spectrum", "magnetic_order_of_its_ground_state": "antiferromagnetic", "qualified_as": {"refractive index": "a mean over directions", "birefringence": "in size"}, "notes": ["A shift to G₀W₀'s gap, with no excitons to draw the absorption back down, tends to make the index and its dispersion too low, most where the gap is wide."], "values": {"refractive index": 1.89, "birefringence": 0.0372}}, {"method": "r²SCAN+U with independent particles and G₀W₀'s gap, at long wavelengths", "program": "Our DFT code; VASP 6.6.1", "structure_from": "r²SCAN+U", "calculation": "an absorption spectrum", "magnetic_order_of_its_ground_state": "antiferromagnetic", "qualified_as": {"refractive index": "a mean over directions", "birefringence": "in size"}, "notes": ["A shift to G₀W₀'s gap, with no excitons to draw the absorption back down, tends to make the index and its dispersion too low, most where the gap is wide."], "values": {"refractive index": 1.87, "birefringence": 0.0339}}]}, "without_a_value": [{"methods": ["the dielectric response, on r²SCANh in our DFT code"], "why": "It ran, and gave no value of this that we count. Its report says: A magnet's response isn't set up here in r²SCANh."}, {"methods": ["the dielectric response, on r²SCAN0 in our DFT code"], "why": "It ran, and gave no value of this that we count. Its report says: A magnet's response isn't set up here in r²SCAN0."}, {"methods": ["the electrons' response (functional: r2scan)"], "why": "Our set-up doesn't run it: The response to a field isn't set up here in r²SCAN for a magnet."}], "notes_on_the_results": {"notes_on_several_methods": [{"methods": ["PBE+D3", "revPBE+D3", "r²SCAN+D3, with HSE06's ε∞", "HSE06 in our DFT code, on the structure from r²SCAN+D3", "HSE06+D3"], "note": "D3's coefficients change steeply with this crystal's size, which may have given it a false cell, energy, modulus or magnetic order."}]}}